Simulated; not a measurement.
{"formula": "RbZnAlAs2", "space_group": "Cmme", "property": "effective masses", "method": {"name": "r²SCAN+rVV10 without spin–orbit coupling or phonons, as the bare bands' conductivity masses, averaged over each edge's carriers at 300 K", "program": "The DFT code and BoltzTraP2 26.3.1", "known_error": "In our tests against HSE06 with spin–orbit coupling, r²SCAN's mean masses were 8% off for the electrons of 12 semiconductors and 13% off for the holes of nine, which were mostly too light."}, "notes": ["A carrier's mass is the harmonic mean over directions.", "The distance to the next band is the least at one k-point, among the states within 0.1 eV of the edge.", "Values are capped at 50 mₑ. A heavier mass is only rough, and the interpolation's noise can make it far too light.", "Coordinates of k are in the reciprocal axes of the conventional cell.", "The remaining notes are on the crystal's structure and ground state.", "The gap in r²SCAN+rVV10 is typically 20 to 30% too narrow, by our tests."], "values": {"electron_mass_mₑ": 0.34, "electron_masses_by_direction_mₑ": {"along c": 0.23, "along a": 0.24, "along b": 2.9}, "electron_density_of_states_mass_mₑ": 0.61, "effective_density_of_conduction_states_at_300_K_per_cm3": 1.2e+19, "conduction_bottom_at": "zone-boundary point k = (0, 1, 0)", "distance_to_the_next_conduction_band_eV": 0.04, "hole_mass_mₑ": 0.93, "hole_masses_by_direction_mₑ": {"along a": 0.39, "along c": 1.5, "along b": "over 50"}, "hole_density_of_states_mass_mₑ": 2.1, "effective_density_of_valence_states_at_300_K_per_cm3": 7.6e+19, "valence_top_at": "Γ", "distance_to_the_next_valence_band_eV": 0.39}, "structure": {"cell": {"a": 6.069, "b": 14.369, "c": 6.093}, "sites": [["Rb", "4g", 0, 0.25, 0.2371], ["Zn", "4c", 0, 0, 0], ["Al", "4b", 0.25, 0, 0.5], ["As", "8m", 0, 0.1052, 0.7134]], "relaxed_in": "r²SCAN+rVV10", "starting_structure": "a calculated one from the Alexandria database"}, "ground_state": {"method": "r²SCAN+rVV10", "program": "dft", "energy_above_hull_meV_per_atom": 46, "magnetic_order": "none"}, "notes_on_the_results": {"notes": ["Holes, whose edge lies at Γ: 0.39 mₑ along a, 1.53 along c and 68 along b, with a harmonic mean of 0.93. Their density-of-states mass, with all bands and valleys, is 2.10 mₑ. At the edge's own wavevector, the next band lies 0.70 eV lower. Among the states within 0.1 eV of the edge, that vertical distance falls to about 0.39 eV."]}, "run_times": {"this_property": ["r²SCAN+rVV10 single point with band energies (10 atoms, 36 k-points, bands at 42 k-points): 14 s on 4 vCPUs (Intel Xeon).", "r²SCAN+rVV10 single point with band energies, 5 runs (10 atoms, 36 k-points): from 7 s (bands at 226 k-points) to 25 s (bands at 250 k-points) on 16 vCPUs, summing to 82 s.", "BoltzTraP2, band interpolation and Boltzmann transport (10 atoms, 4 bands, 749 irreducible k-points): 21 s on 4 vCPUs (AMD EPYC).", "Together these used 24 vCPU-minutes."]}}